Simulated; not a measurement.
{"formula": "CaCuF4", "space_group": "I4/mcm", "property": "orbital make-up of the electronic states", "method": {"name": "r²SCAN, with Löwdin's projections of the states", "program": "our DFT code", "known_error": "In our tests on 61 crystals, our DFT code and VASP agreed within 0.05 eV on a centre and 1 point on a share nine times in ten, but another choice of orbitals often changes a share by 10 to 60% of itself, and typically moves a centre by 0.1 eV, or by 0.3 for an early metal's d and 0.7 for a metal's p."}, "notes": ["Our DFT code projects the states on free atoms' orbitals, made orthogonal by Löwdin's method, and our own script averages over energy, so counts and shares are approximate.", "A shell's centre is the mean energy of the middle 80% of its filled states, over all its element's atoms, and its marks are the means around their 10% and 90% points. Its count includes its share of the bonds, so a formally empty shell has one too.", "What a shell has below the lowest energy that is counted, as in the 2s bands of N, O and F, is left out, so its count can be short.", "Energies are from the valence-band top, and states are counted down to −12 eV. A shell may have gaps between its marks, so its centre is a mean and needn't be a level. Weight in a distant band can pull a mark far out, and the centre too.", "The shares of the highest filled and the lowest empty state are means over any states that are degenerate with them. Those within 0.3 eV can differ, since a flatter band nearby can outweigh that state.", "The rest of the states lies in shells that aren't named, such as most elements' outer s, or in no orbital, as between the atoms. Most metals' empty p shells aren't projected on, so their neighbours' counts and shares take in part of that weight.", "The empty d shell of Ca is projected on for the shares, and not for the counts.", "The d shell of Ca is wide enough to take in part of the neighbours' states, so its weight in the filled states can be too high.", "The remaining notes are on the crystal's structure and ground state.", "r²SCAN can choose the wrong magnetic order, or give one to a crystal that really has none."], "caution": "The crystal's structure or ground state is in some doubt; see the notes after the results.", "structure": {"cell": {"a": 5.388, "c": 10.294}, "sites": [["Ca", "4a", 0, 0, 0.25], ["Cu", "4d", 0, 0.5, 0], ["F", "16l", 0.1787, 0.6787, 0.1278]], "relaxed_in": "r²SCAN", "starting_structure": "a measured one from the Crystallography Open Database"}, "values": {"filled_shells": {"Cu 3d": {"electrons_per_atom": 9.1, "centre_eV": -1.41, "lower_mark_eV": -4.5, "upper_mark_eV": -0.3}, "F 2p": {"electrons_per_atom": 5.7, "centre_eV": -3.34, "lower_mark_eV": -4.9, "upper_mark_eV": -1.6}}, "shares_within_0.3_eV_of_the_valence_band_top_percent": {"Cu 3d": 82, "F 2p": 14, "the rest": 4}, "shares_within_0.3_eV_of_the_conduction_band_bottom_percent": {"Cu 3d": 73, "F 2p": 23, "Ca 3d": 1, "the rest": 3}, "shares_of_the_highest_filled_state_percent": {"Cu 3d": 77, "F 2p": 18, "the rest": 5}, "shares_of_the_lowest_empty_state_percent": {"Cu 3d": 73, "F 2p": 22, "Ca 3d": 2, "the rest": 3}}, "ground_state": {"method": "r²SCAN", "program": "our DFT code", "energy_above_hull_meV_per_atom": 0, "magnetic_order": "antiferromagnetic"}, "notes_on_the_results": {"notes": ["The remaining notes are on the crystal's structure and ground state.", "Without a U, the gap in r²SCAN of a compound with moments on an open d shell can be several times too narrow."]}, "run_times": {"this_property": ["Our DFT code, r²SCAN single point with density of states, 2 runs (24 atoms, 75 k-points, 726-point k-mesh for the density of states, spin-polarised): 14 to 15 s each on 16 vCPUs (AMD EPYC).", "Of these, the runs added for the analysis of the shells used 4.0 vCPU-minutes.", "Of these, the runs added for the analysis of the band edges used 3.7 vCPU-minutes."]}}